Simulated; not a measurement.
{"formula": "CaAgZnF6", "space_group": "P4_2nm", "property": "band gap and magnetic moments under pressure", "method": {"name": "r²SCAN, from cells of slightly less and more volume with the shape and atoms relaxed, at 0 K", "program": "dft", "known_error": "In our tests of r²SCAN on nine mostly stiff crystals without moments, the gap's dE/d ln V was on average 1.0 eV from the measured one and its dE/dP 7 meV per GPa, though a soft crystal's error per GPa can be many times that, and those tests say nothing of a magnet's slopes."}, "notes": ["The remaining notes are on the crystal's structure and ground state.", "r²SCAN can choose the wrong magnetic order, or give one to a crystal that really has none."], "caution": "Some of these results are doubtful; see the notes after them.", "values": {"gap_slope_with_pressure_meV_per_GPa": null, "gap_slope_with_log_volume_eV": null, "least_direct_gap_slope_with_log_volume_eV": null, "log_moment_slope_with_log_volume": null, "hydrostatic_bulk_modulus_GPa": null}, "structure": {"cell": {"a": 4.909, "c": 10.37}, "sites": [["Ag", "2a", 0, 0, 0], ["Ca", "2a", 0, 0, 0.3291], ["Zn", "2a", 0, 0, 0.6667], ["F", "4c", 0.1862, 0.1862, 0.8161], ["F", "4c", 0.1974, 0.1974, 0.5089], ["F", "4c", 0.2163, 0.2163, 0.166]], "relaxed_in": "r²SCAN", "starting_structure": "a calculated one from the Alexandria database"}, "ground_state": {"method": "r²SCAN", "program": "dft", "energy_above_hull_meV_per_atom": 75, "band_gap_eV": 0.71, "magnetic_order": "antiferromagnetic"}, "notes_on_the_results": {"notes": ["Under pressure the cell has a strain that costs next to nothing, so no slope is given.", "Its elastic constants didn't settle whether the structure is mechanically stable, and these results are for it with its symmetry kept.", "The remaining notes are on the crystal's structure and ground state.", "Without a U, the gap in r²SCAN of a compound with moments on an open d shell can be several times too narrow."]}, "run_times": {"this_property": ["r²SCAN relaxation in a fixed cell, 5 runs (36 atoms, 72 k-points, spin-polarised): from 89 s (4 steps) to 3.5 min (11 steps) on 16 vCPUs (AMD EPYC), summing to 11 min."]}}